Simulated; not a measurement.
{"formula": "CaPtSb", "space_group": "Pnma", "property": "plasma frequency and Fermi velocity", "method": {"name": "r²SCAN", "program": "The DFT code and BoltzTraP2 26.3.1", "known_error": "In our tests on 28 metals, its plasma frequencies missed the measured ones by 13% in the median and were mostly too high, most of all in the magnets Fe and FeSn, at 1.7 and 2.6 times the measured."}, "notes": ["BoltzTraP2 interpolated the bands from 2358 irreducible k-points. The sums over the Fermi surface are at 300 K, without spin–orbit coupling. The plasma frequency is Drude's, unscreened. All electrons are taken to have one mean free path λ, which isn't calculated. Correlations that make electrons heavier are left out."], "caution": "The crystal's structure or ground state is in some doubt; see the notes after the results.", "structure": {"cell": {"a": 7.367, "b": 4.6, "c": 7.903}, "sites": [["Ca", "4c", 0.0075, 0.25, 0.1982], ["Pt", "4c", 0.3037, 0.25, 0.9153], ["Sb", "4c", 0.1872, 0.25, 0.5908]], "relaxed_in": "r²SCAN", "starting_structure": "a calculated one from the Materials Project"}, "values": {"plasma_frequency_eV": 3.89, "rms_fermi_velocity_1e5_m_per_s": 5.59, "resistivity_times_mean_free_path_1e-16_ohm_m2": 19.3, "lowest_plasma_frequency_eV": 3.19, "highest_plasma_frequency_eV": 4.71, "resistivity_times_mean_free_path_along_best_axis_1e-16_ohm_m2": 12.6, "resistivity_times_mean_free_path_along_worst_axis_1e-16_ohm_m2": 27.4}, "ground_state": {"method": "r²SCAN", "program": "dft", "energy_above_hull_meV_per_atom": 0, "magnetic_order": "none"}, "notes_on_the_results": {"notes": ["The plasma frequency is 4.71 eV along b, 3.60 along c and 3.19 along a, with a root mean square of 3.89.", "The resistivity times λ is 12.6 × 10⁻¹⁶ Ω m² along b, 25.3 along c and 27.4 along a, with a harmonic mean of 19.3.", "The remaining notes are on the crystal's structure and ground state.", "Learned potentials relaxed some other structures of this formula and put them higher, and DFT didn't calculate them, so one may still be lower."]}, "run_times": {"this_property": ["r²SCAN single point with band energies, 10 runs (12 atoms, 168 k-points): from 11 s (bands at 60 k-points) to 42 s (bands at 1,179 k-points) on 16 vCPUs (AMD EPYC), summing to 3.8 min.", "BoltzTraP2, band interpolation and Boltzmann transport, 5 runs (12 atoms, 6 bands): from 4 s (144 irreducible k-points) to 39 s (2,358 irreducible k-points) on 4 vCPUs (AMD EPYC), summing to 65 s.", "Together these used 66 vCPU-minutes."]}}